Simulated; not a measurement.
{"series": "recombinative desorption, as the cover of the other sites changes (reaction: H* + H* → H₂(g); crystal: Si; face: (001)-2×1; a guest atom: with one Ga atom as the first atom's partner in its dimer; at neighbouring atoms of two dimers in one row (Si–H and Si–H))", "what_changes": "the cover of the other sites", "about": "These values are gathered from the members' own records, and the series may have further members that aren't given here. A pair of members is compared in the methods that have both. The methods disagree on it if two put it in opposite orders, each by more than any stated margin, and it's otherwise too close to tell if one is within that margin. Signs are counted likewise. A percentage is null where the mean size is within the margin. Agreement between methods doesn't show that they're right.", "quantities": [{"quantity": "the barrier from the lowest earlier minimum on the surface to the saddle, in eV", "methods_and_checks": ["Plane-wave PAW DFT on slabs in the DFT code, with no zero-point terms. A learned potential proposed the structures, r²SCAN+rVV10 converged them, and any other method is a single point on those. This sort of step missed our check against measurements. Against 6 measured barriers to the desorption of H₂ from Si, Ge and diamond, and of HCl and HBr from Ge, with zero-point terms added and the lowest of our mechanisms for each, r²SCAN+rVV10 was off by 0.33 eV on average (15% of their mean size), and too high in 4. On the same structures the error was 0.34 eV (15%) in HSE06-D3(BJ), 0.43 eV (19%) in rev-vdW-DF2, 0.49 eV (21%) in RPBE. Of 8 differences over 0.3 eV between those cases, r²SCAN+rVV10 had the right sign in 8, and was off by 0.63 eV (39%) on average. Most of the references rest on desorption peaks with an assumed prefactor, and are uncertain by about 15%. The largest misses, on diamond, are each for one mechanism. RPBE has no dispersion term, so can put a state that dispersion binds, as it does a large adsorbed molecule, far too high. The methods' agreement is therefore also counted without it."], "members": [{"member": "H", "r²SCAN+rVV10": 2.29, "HSE06-D3(BJ)": 2.27, "rev-vdW-DF2": 2.03, "RPBE": 2.06}, {"member": "none", "note": "Its own record lists a doubt. In one of its states a bare dimer is flat, and the methods disagree on what that costs.", "r²SCAN+rVV10": 2.24, "HSE06-D3(BJ)": 2.22, "rev-vdW-DF2": 1.98, "RPBE": 2.03}], "agreement": {"margin": 0.03, "all methods but RPBE": {"on_each_member's_sign": {"agree": 2, "disagree": 0}, "on_each_pair's_order": {"agree": 1, "disagree": 0}}, "all methods": {"on_each_member's_sign": {"agree": 2, "disagree": 0}, "on_each_pair's_order": {"agree": 0, "disagree": 0, "too_close_to_tell": 1}}, "HSE06-D3(BJ) against r²SCAN+rVV10": {"on_each_member's_sign": {"agree": 2, "disagree": 0}, "on_each_pair's_order": {"agree": 1, "disagree": 0}, "mean_difference": -0.02, "mean_absolute_difference_as_percent_of_the_mean_size": 0.9, "mean_absolute_difference_in_changes_between_members_as_percent_of_their_mean_size": 0.0}, "rev-vdW-DF2 against r²SCAN+rVV10": {"on_each_member's_sign": {"agree": 2, "disagree": 0}, "on_each_pair's_order": {"agree": 1, "disagree": 0}, "mean_difference": -0.26, "mean_absolute_difference_as_percent_of_the_mean_size": 11.5, "mean_absolute_difference_in_changes_between_members_as_percent_of_their_mean_size": 0.0}, "RPBE against r²SCAN+rVV10": {"on_each_member's_sign": {"agree": 2, "disagree": 0}, "on_each_pair's_order": {"agree": 0, "disagree": 0, "too_close_to_tell": 1}, "mean_difference": -0.22, "mean_absolute_difference_as_percent_of_the_mean_size": 9.7, "mean_absolute_difference_in_changes_between_members_as_percent_of_their_mean_size": 40.0}}}, {"quantity": "the largest rise on the whole way from the reactants to the products, any desorption included, in eV", "methods_and_checks": ["Plane-wave PAW DFT on slabs in the DFT code, with no zero-point terms. A learned potential proposed the structures, r²SCAN+rVV10 converged them, and any other method is a single point on those. This sort of step missed our check against measurements. Against 6 measured barriers to the desorption of H₂ from Si, Ge and diamond, and of HCl and HBr from Ge, with zero-point terms added and the lowest of our mechanisms for each, r²SCAN+rVV10 was off by 0.33 eV on average (15% of their mean size), and too high in 4. On the same structures the error was 0.34 eV (15%) in HSE06-D3(BJ), 0.43 eV (19%) in rev-vdW-DF2, 0.49 eV (21%) in RPBE. Of 8 differences over 0.3 eV between those cases, r²SCAN+rVV10 had the right sign in 8, and was off by 0.63 eV (39%) on average. Most of the references rest on desorption peaks with an assumed prefactor, and are uncertain by about 15%. The largest misses, on diamond, are each for one mechanism. RPBE has no dispersion term, so can put a state that dispersion binds, as it does a large adsorbed molecule, far too high. The methods' agreement is therefore also counted without it."], "members": [{"member": "H", "r²SCAN+rVV10": 2.29, "HSE06-D3(BJ)": 2.3, "rev-vdW-DF2": 2.19, "RPBE": 2.06}, {"member": "none", "note": "Its own record lists a doubt. In one of its states a bare dimer is flat, and the methods disagree on what that costs.", "r²SCAN+rVV10": 2.24, "HSE06-D3(BJ)": 2.22, "rev-vdW-DF2": 1.98, "RPBE": 2.03}], "agreement": {"margin": 0.03, "all methods but RPBE": {"on_each_member's_sign": {"agree": 2, "disagree": 0}, "on_each_pair's_order": {"agree": 1, "disagree": 0}}, "all methods": {"on_each_member's_sign": {"agree": 2, "disagree": 0}, "on_each_pair's_order": {"agree": 0, "disagree": 0, "too_close_to_tell": 1}}, "HSE06-D3(BJ) against r²SCAN+rVV10": {"on_each_member's_sign": {"agree": 2, "disagree": 0}, "on_each_pair's_order": {"agree": 1, "disagree": 0}, "mean_difference": -0.005, "mean_absolute_difference_as_percent_of_the_mean_size": 0.7, "mean_absolute_difference_in_changes_between_members_as_percent_of_their_mean_size": 60.0}, "rev-vdW-DF2 against r²SCAN+rVV10": {"on_each_member's_sign": {"agree": 2, "disagree": 0}, "on_each_pair's_order": {"agree": 1, "disagree": 0}, "mean_difference": -0.18, "mean_absolute_difference_as_percent_of_the_mean_size": 7.9, "mean_absolute_difference_in_changes_between_members_as_percent_of_their_mean_size": 320.0}, "RPBE against r²SCAN+rVV10": {"on_each_member's_sign": {"agree": 2, "disagree": 0}, "on_each_pair's_order": {"agree": 0, "disagree": 0, "too_close_to_tell": 1}, "mean_difference": -0.22, "mean_absolute_difference_as_percent_of_the_mean_size": 9.7, "mean_absolute_difference_in_changes_between_members_as_percent_of_their_mean_size": 40.0}}}, {"quantity": "the reaction energy, in eV", "methods_and_checks": ["Plane-wave PAW DFT on slabs in the DFT code, with no zero-point terms. A learned potential proposed the structures, r²SCAN+rVV10 converged them, and any other method is a single point on those. This sort of step missed our check against measurements. Against 6 measured barriers to the desorption of H₂ from Si, Ge and diamond, and of HCl and HBr from Ge, with zero-point terms added and the lowest of our mechanisms for each, r²SCAN+rVV10 was off by 0.33 eV on average (15% of their mean size), and too high in 4. On the same structures the error was 0.34 eV (15%) in HSE06-D3(BJ), 0.43 eV (19%) in rev-vdW-DF2, 0.49 eV (21%) in RPBE. Of 8 differences over 0.3 eV between those cases, r²SCAN+rVV10 had the right sign in 8, and was off by 0.63 eV (39%) on average. Most of the references rest on desorption peaks with an assumed prefactor, and are uncertain by about 15%. The largest misses, on diamond, are each for one mechanism. RPBE has no dispersion term, so can put a state that dispersion binds, as it does a large adsorbed molecule, far too high. The methods' agreement is therefore also counted without it."], "members": [{"member": "H", "r²SCAN+rVV10": 2.27, "HSE06-D3(BJ)": 2.3, "rev-vdW-DF2": 2.19, "RPBE": 2.05}, {"member": "none", "note": "Its own record lists a doubt. In one of its states a bare dimer is flat, and the methods disagree on what that costs.", "r²SCAN+rVV10": 2.09, "HSE06-D3(BJ)": 2.06, "rev-vdW-DF2": 1.8, "RPBE": 1.68}], "agreement": {"margin": 0.03, "all methods but RPBE": {"on_each_member's_sign": {"agree": 2, "disagree": 0}, "on_each_pair's_order": {"agree": 1, "disagree": 0}}, "all methods": {"on_each_member's_sign": {"agree": 2, "disagree": 0}, "on_each_pair's_order": {"agree": 1, "disagree": 0}}, "HSE06-D3(BJ) against r²SCAN+rVV10": {"on_each_member's_sign": {"agree": 2, "disagree": 0}, "on_each_pair's_order": {"agree": 1, "disagree": 0}, "mean_difference": 0.0, "mean_absolute_difference_as_percent_of_the_mean_size": 1.4, "mean_absolute_difference_in_changes_between_members_as_percent_of_their_mean_size": 33.3}, "rev-vdW-DF2 against r²SCAN+rVV10": {"on_each_member's_sign": {"agree": 2, "disagree": 0}, "on_each_pair's_order": {"agree": 1, "disagree": 0}, "mean_difference": -0.185, "mean_absolute_difference_as_percent_of_the_mean_size": 8.5, "mean_absolute_difference_in_changes_between_members_as_percent_of_their_mean_size": 116.7}, "RPBE against r²SCAN+rVV10": {"on_each_member's_sign": {"agree": 2, "disagree": 0}, "on_each_pair's_order": {"agree": 1, "disagree": 0}, "mean_difference": -0.315, "mean_absolute_difference_as_percent_of_the_mean_size": 14.4, "mean_absolute_difference_in_changes_between_members_as_percent_of_their_mean_size": 105.6}}}]}